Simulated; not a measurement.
{"series": "Monolayers with Ti on the site of an anion", "what_changes": "the host", "about": "These values are gathered from the members' own records, and the series may have further members that aren't given here. A pair of members is compared in the methods that have both. The methods disagree on it if two put it in opposite orders, each by more than any stated margin, and it's otherwise too close to tell if one is within that margin. Signs are counted likewise. A percentage is null where the mean size is within the margin. Agreement between methods doesn't show that they're right.", "quantities": [{"quantity": "the neutral defect's formation energy, with every element from its own phase, in eV", "methods_and_checks": ["Plane-wave DFT, of single defects or pairs in free-standing monolayers, in cells of 72 to 252 sites at Γ, with no spin–orbit coupling. Each charge's lowest shape and spin was searched for, and charged cells are corrected to a lone defect. HSE06, r²SCAN+rVV10 and rev-vdW-DF2 are relaxed on their own lattices. The screened hybrid, whose exact exchange follows the sheet's screening, is a single point on HSE06's structure. X_Y is X on a site of Y, v a vacancy, ad an adatom and i an interstitial. The levels missed their lab check, by about 15% of the gap against 12 that were measured on substrates, and ordered those no better than chance. HSE06's type of doping was right in 24 of 26 cases. No formation energy was checked against a measurement."], "members": [{"member": "Ti_S in MoS₂", "HSE06": 2.42, "r²SCAN+rVV10": 2.65}, {"member": "Ti_S in WS₂", "HSE06": 2.94, "r²SCAN+rVV10": 3.14}, {"member": "Ti_Se in WSe₂", "HSE06": 2.72, "r²SCAN+rVV10": 2.85}, {"member": "Ti_Se in MoSe₂", "HSE06": 2.37, "r²SCAN+rVV10": 2.54}, {"member": "Ti_Te in MoTe₂", "HSE06": 1.94, "r²SCAN+rVV10": 2.06}, {"member": "Ti_N in h-BN", "note": "At the charge 0 the same atoms were 0.8 eV lower as another defect, in HSE06, which isn't counted. The defect bends or strains the whole cell, so its energies depend on the cell's size, and a substrate would change them.", "HSE06": 9.62, "r²SCAN+rVV10": 10.04}, {"member": "Ti_Se in InSe", "note": "At the charge 0 the same atoms were 0.7 eV lower as another defect, in HSE06, which isn't counted.", "HSE06": 3.62, "r²SCAN+rVV10": 3.86}, {"member": "Ti_S in HfS₂", "note": "The defect overlaps its images, so this value depends on the cell's size. In r²SCAN+rVV10 it moves by +0.21 eV from Γ to the zone's boundary. At the charge 0 the same atoms were 0.5 eV lower as another defect, in HSE06, which isn't counted.", "HSE06": 4.61, "r²SCAN+rVV10": 4.79}, {"member": "Ti_S in ZrS₂", "note": "At the charge 0 the same atoms were 1.1 eV lower as another defect, in HSE06, which isn't counted.", "HSE06": 4.09, "r²SCAN+rVV10": 4.26}, {"member": "Ti_Se in HfSe₂", "note": "A carrier spreads over the cell, so this value depends on the cell's size. In r²SCAN+rVV10 it moves by +0.17 eV from Γ to the zone's boundary.", "HSE06": 4.4, "r²SCAN+rVV10": 4.55}, {"member": "Ti_Se in ZrSe₂", "note": "A carrier spreads over the cell, so this value depends on the cell's size. In r²SCAN+rVV10 it moves by +0.33 eV from Γ to the zone's boundary. At the charge 0, r²SCAN+rVV10 has another shape or spin than HSE06, and rev-vdW-DF2 starts from that. At the charge 0 the same atoms were 0.8 eV lower as another defect, in HSE06, which isn't counted.", "HSE06": 3.9, "r²SCAN+rVV10": 4.0}, {"member": "Ti_Se in PtSe₂", "note": "The defect overlaps its images, so this value depends on the cell's size. In r²SCAN+rVV10 it moves by +0.20 eV from Γ to the zone's boundary. At the charge 0 the same atoms were 1.0 eV lower as another defect, in HSE06, which isn't counted.", "HSE06": 0.63, "r²SCAN+rVV10": 0.68}, {"member": "Ti_S in PtS₂", "note": "The defect overlaps its images, so this value depends on the cell's size. In r²SCAN+rVV10 it moves by +0.12 eV from Γ to the zone's boundary. At the charge 0 the same atoms were 1.6 eV lower as another defect, in HSE06, which isn't counted.", "HSE06": 0.81, "r²SCAN+rVV10": 0.92}, {"member": "Ti_S in SnS₂", "note": "At the charge 0, r²SCAN+rVV10 has another shape or spin than HSE06, and rev-vdW-DF2 starts from that. At the charge 0 the same atoms were 2.5 eV lower as another defect, in HSE06, which isn't counted.", "HSE06": 1.59, "r²SCAN+rVV10": 1.95}, {"member": "Ti_Se in SnSe₂", "note": "The defect overlaps its images, so this value depends on the cell's size. In r²SCAN+rVV10 it moves by +0.13 eV from Γ to the zone's boundary. At the charge 0 the same atoms were 2.3 eV lower as another defect, in HSE06, which isn't counted.", "HSE06": 0.93, "r²SCAN+rVV10": 1.42}, {"member": "Ti_Se in PdSe₂", "note": "The defect bends or strains the whole cell, so its energies depend on the cell's size, and a substrate would change them.", "HSE06": 0.27, "r²SCAN+rVV10": -0.15}, {"member": "Ti_Se in GaSe", "note": "At the charge 0 the same atoms were 0.7 eV lower as another defect, in HSE06, which isn't counted.", "HSE06": 3.87, "r²SCAN+rVV10": 4.1}, {"member": "Ti_S in GaS", "note": "At the charge 0 the same atoms were 0.3 eV lower as another defect, in HSE06, which isn't counted.", "HSE06": 4.0, "r²SCAN+rVV10": 4.3}, {"member": "Ti_S in WSSe", "HSE06": 3.09, "r²SCAN+rVV10": 3.31}, {"member": "Ti_S in TiS₃", "HSE06": -0.65, "r²SCAN+rVV10": -0.7}, {"member": "Ti_S(inner) in TiS₃", "note": "A carrier spreads over the cell, so this value depends on the cell's size. In r²SCAN+rVV10 it moves by +0.34 eV from Γ to the zone's boundary. At the charge 0 the same atoms were 2.0 eV lower as another defect, in HSE06, which isn't counted.", "HSE06": 1.67, "r²SCAN+rVV10": 1.63}]}, {"quantity": "the (+1/0) level, in eV above the middle of each method's own gap", "methods_and_checks": ["Plane-wave DFT, of single defects or pairs in free-standing monolayers, in cells of 72 to 252 sites at Γ, with no spin–orbit coupling. Each charge's lowest shape and spin was searched for, and charged cells are corrected to a lone defect. HSE06, r²SCAN+rVV10 and rev-vdW-DF2 are relaxed on their own lattices. The screened hybrid, whose exact exchange follows the sheet's screening, is a single point on HSE06's structure. X_Y is X on a site of Y, v a vacancy, ad an adatom and i an interstitial. The levels missed their lab check, by about 15% of the gap against 12 that were measured on substrates, and ordered those no better than chance. HSE06's type of doping was right in 24 of 26 cases. No formation energy was checked against a measurement."], "members": [{"member": "Ti_S in MoS₂", "note": "HSE06's gap is 2.22 eV.", "HSE06": -0.6, "screened hybrid": -0.61, "r²SCAN+rVV10": -0.63}, {"member": "Ti_S in WS₂", "note": "HSE06's gap is 2.36 eV.", "HSE06": -0.72, "screened hybrid": -0.72, "r²SCAN+rVV10": -0.73}, {"member": "Ti_Se in WSe₂", "note": "HSE06's gap is 2.08 eV.", "HSE06": -0.82, "screened hybrid": -0.81, "r²SCAN+rVV10": -0.8}, {"member": "Ti_Se in MoSe₂", "note": "HSE06's gap is 1.98 eV.", "HSE06": -0.7, "screened hybrid": -0.69, "r²SCAN+rVV10": -0.69}, {"member": "Ti_Te in MoTe₂", "note": "HSE06's gap is 1.57 eV.", "HSE06": -0.67, "screened hybrid": -0.65, "r²SCAN+rVV10": -0.65}, {"member": "Ti_N in h-BN", "note": "HSE06's gap is 5.67 eV. At the charge +1 the same atoms were 0.3 eV lower as another defect, in r²SCAN+rVV10's rough search, which isn't counted. At the charge 0 the same atoms were 0.8 eV lower as another defect, in HSE06, which isn't counted.", "HSE06": -1.04, "screened hybrid": -0.71, "r²SCAN+rVV10": -1.27}, {"member": "Ti_Se in InSe", "note": "HSE06's gap is 2.27 eV. At the charge +1 the same atoms were 0.3 eV lower as another defect, in r²SCAN+rVV10's rough search, though against the neutral state the counted one then gained most of that in the main cell. At the charge 0 the same atoms were 0.7 eV lower as another defect, in HSE06, which isn't counted.", "HSE06": -0.23, "screened hybrid": -0.25, "r²SCAN+rVV10": -0.34}, {"member": "Ti_S in HfS₂", "note": "HSE06's gap is 2.18 eV. At the charge 0 the same atoms were 0.5 eV lower as another defect, in HSE06, which isn't counted.", "HSE06": 0.79, "screened hybrid": 0.79, "r²SCAN+rVV10": 0.57}, {"member": "Ti_S in ZrS₂", "note": "HSE06's gap is 2.05 eV. At the charge 0 the same atoms were 1.1 eV lower as another defect, in HSE06, which isn't counted.", "HSE06": 0.74, "screened hybrid": 0.71, "r²SCAN+rVV10": 0.56}, {"member": "Ti_Se in HfSe₂", "note": "A carrier spreads over the cell, so this is a shallow, band-like level whose depth is mostly set by the cell's size, above all in the screened hybrid. In r²SCAN+rVV10 it moves by -0.01 eV from Γ to the zone's boundary.", "HSE06": 0.46, "screened hybrid": 0.45, "r²SCAN+rVV10": 0.28}, {"member": "Ti_Se in ZrSe₂", "note": "HSE06's gap is 1.21 eV. A carrier spreads over the cell, so this is a shallow, band-like level whose depth is mostly set by the cell's size, above all in the screened hybrid. In r²SCAN+rVV10 it moves by +0.01 eV from Γ to the zone's boundary. At the charge +1, r²SCAN+rVV10 has another shape or spin than HSE06, and rev-vdW-DF2 starts from that. At the charge 0, r²SCAN+rVV10 has another shape or spin than HSE06, and rev-vdW-DF2 starts from that. At the charge 0 the same atoms were 0.8 eV lower as another defect, in HSE06, which isn't counted.", "HSE06": 0.41, "screened hybrid": 0.4, "r²SCAN+rVV10": 0.26}, {"member": "Ti_Se in PtSe₂", "note": "At the charge +1 the same atoms were 0.6 eV lower as another defect, in r²SCAN+rVV10's rough search, which isn't counted. At the charge 0 the same atoms were 1.0 eV lower as another defect, in HSE06, which isn't counted.", "HSE06": -1.12, "screened hybrid": -1.02, "r²SCAN+rVV10": -0.98}, {"member": "Ti_S in PtS₂", "note": "HSE06's gap is 2.69 eV. At the charge +1, r²SCAN+rVV10 has another shape or spin than HSE06, and rev-vdW-DF2 starts from that. At the charge 0 the same atoms were 1.6 eV lower as another defect, in HSE06, which isn't counted.", "HSE06": -1.21, "screened hybrid": -1.31, "r²SCAN+rVV10": -1.14}, {"member": "Ti_S in SnS₂", "note": "HSE06's gap is 2.52 eV. At the charge 0, r²SCAN+rVV10 has another shape or spin than HSE06, and rev-vdW-DF2 starts from that. At the charge +1 the same atoms were 1.9 eV lower as another defect, in r²SCAN+rVV10's rough search, which isn't counted. At the charge 0 the same atoms were 2.5 eV lower as another defect, in HSE06, which isn't counted.", "HSE06": 0.59, "screened hybrid": 0.59, "r²SCAN+rVV10": 0.25}, {"member": "Ti_Se in SnSe₂", "note": "HSE06's gap is 1.52 eV. At the charge +1, r²SCAN+rVV10 has another shape or spin than HSE06, and rev-vdW-DF2 starts from that. At the charge 0 the same atoms were 2.3 eV lower as another defect, in HSE06, which isn't counted.", "HSE06": 0.32, "screened hybrid": 0.28, "r²SCAN+rVV10": 0.29}, {"member": "Ti_Se in PdSe₂", "note": "HSE06's gap is 2.21 eV.", "HSE06": -1.31, "screened hybrid": -1.25}, {"member": "Ti_Se in GaSe", "note": "HSE06's gap is 2.85 eV. At the charge +1 the same atoms were 0.5 eV lower as another defect, in r²SCAN+rVV10's rough search, which isn't counted. At the charge 0 the same atoms were 0.7 eV lower as another defect, in HSE06, which isn't counted.", "HSE06": -0.65, "screened hybrid": -0.68, "r²SCAN+rVV10": -0.8}, {"member": "Ti_S in GaS", "note": "HSE06's gap is 3.24 eV. At the charge 0 the same atoms were 0.3 eV lower as another defect, in HSE06, which isn't counted.", "HSE06": -0.58, "screened hybrid": -0.6, "r²SCAN+rVV10": -0.7}, {"member": "Ti_S in WSSe", "note": "HSE06's gap is 2.24 eV.", "HSE06": -0.64, "screened hybrid": -0.64, "r²SCAN+rVV10": -0.65}, {"member": "Ti_S in TiS₃", "note": "HSE06's gap is 1.09 eV.", "HSE06": 0.06, "screened hybrid": 0.02, "r²SCAN+rVV10": 0.0}, {"member": "Ti_S(inner) in TiS₃", "note": "HSE06's gap is 1.09 eV. A carrier spreads over the cell, so this is a shallow, band-like level whose depth is mostly set by the cell's size, above all in the screened hybrid. In r²SCAN+rVV10 it moves by +0.17 eV from Γ to the zone's boundary. At the charge 0 the same atoms were 2.0 eV lower as another defect, in HSE06, which isn't counted.", "HSE06": 0.25, "screened hybrid": 0.15, "r²SCAN+rVV10": -0.01}]}, {"quantity": "the (0/-1) level, in eV above the middle of each method's own gap", "methods_and_checks": ["Plane-wave DFT, of single defects or pairs in free-standing monolayers, in cells of 72 to 252 sites at Γ, with no spin–orbit coupling. Each charge's lowest shape and spin was searched for, and charged cells are corrected to a lone defect. HSE06, r²SCAN+rVV10 and rev-vdW-DF2 are relaxed on their own lattices. The screened hybrid, whose exact exchange follows the sheet's screening, is a single point on HSE06's structure. X_Y is X on a site of Y, v a vacancy, ad an adatom and i an interstitial. The levels missed their lab check, by about 15% of the gap against 12 that were measured on substrates, and ordered those no better than chance. HSE06's type of doping was right in 24 of 26 cases. No formation energy was checked against a measurement."], "members": [{"member": "Ti_S in MoS₂", "note": "HSE06's gap is 2.22 eV.", "HSE06": 0.99, "screened hybrid": 1.08, "r²SCAN+rVV10": 1.08}, {"member": "Ti_S in WS₂", "note": "HSE06's gap is 2.36 eV.", "HSE06": 1.04, "screened hybrid": 1.08, "r²SCAN+rVV10": 1.09}, {"member": "Ti_Se in WSe₂", "note": "HSE06's gap is 2.08 eV.", "HSE06": 0.97, "screened hybrid": 1.02, "r²SCAN+rVV10": 1.02}, {"member": "Ti_Se in MoSe₂", "note": "HSE06's gap is 1.98 eV.", "HSE06": 0.89, "screened hybrid": 0.99, "r²SCAN+rVV10": 1.0}, {"member": "Ti_Te in MoTe₂", "note": "HSE06's gap is 1.57 eV. At the charge -1 the same atoms were 0.4 eV lower as another defect, in r²SCAN+rVV10's rough search, though against the neutral state the counted one then gained most of that in the main cell.", "HSE06": 0.54, "screened hybrid": 0.67, "r²SCAN+rVV10": 0.61}, {"member": "Ti_N in h-BN", "note": "HSE06's gap is 5.67 eV. At the charge 0 the same atoms were 0.8 eV lower as another defect, in HSE06, which isn't counted. At the charge -1 the same atoms were 1.7 eV lower as another defect, in r²SCAN+rVV10's rough search, which isn't counted.", "HSE06": 1.5, "screened hybrid": 1.81, "r²SCAN+rVV10": 1.21}, {"member": "Ti_Se in InSe", "note": "HSE06's gap is 2.27 eV. At the charge 0 the same atoms were 0.7 eV lower as another defect, in HSE06, which isn't counted. At the charge -1 the same atoms were 0.3 eV lower as another defect, in HSE06, which isn't counted.", "HSE06": 1.17, "screened hybrid": 1.18, "r²SCAN+rVV10": 1.02}, {"member": "Ti_S in HfS₂", "note": "HSE06's gap is 2.18 eV. At the charge 0 the same atoms were 0.5 eV lower as another defect, in HSE06, which isn't counted.", "HSE06": 1.17, "screened hybrid": 1.18}, {"member": "Ti_S in ZrS₂", "note": "HSE06's gap is 2.05 eV. At the charge 0 the same atoms were 1.1 eV lower as another defect, in HSE06, which isn't counted.", "HSE06": 1.12, "screened hybrid": 1.1}, {"member": "Ti_Se in HfSe₂", "note": "A carrier spreads over the cell at one of the two charges, so this value depends on the cell's size.", "HSE06": 0.77, "screened hybrid": 0.76}, {"member": "Ti_Se in ZrSe₂", "note": "No such level was found in or near the gap."}, {"member": "Ti_Se in PtSe₂", "note": "At the charge 0 the same atoms were 1.0 eV lower as another defect, in HSE06, which isn't counted.", "HSE06": 0.32, "screened hybrid": 0.51, "r²SCAN+rVV10": 0.59}, {"member": "Ti_S in PtS₂", "note": "HSE06's gap is 2.69 eV. At the charge 0 the same atoms were 1.6 eV lower as another defect, in HSE06, which isn't counted.", "HSE06": 0.55, "screened hybrid": 0.69, "r²SCAN+rVV10": 0.81}, {"member": "Ti_S in SnS₂", "note": "HSE06's gap is 2.52 eV. At the charge 0, r²SCAN+rVV10 has another shape or spin than HSE06, and rev-vdW-DF2 starts from that. At the charge 0 the same atoms were 2.5 eV lower as another defect, in HSE06, which isn't counted.", "HSE06": 0.9, "screened hybrid": 0.8, "r²SCAN+rVV10": 0.85}, {"member": "Ti_Se in SnSe₂", "note": "HSE06's gap is 1.52 eV. At the charge 0 the same atoms were 2.3 eV lower as another defect, in HSE06, which isn't counted. At the charge -1 the same atoms were 0.6 eV lower as another defect, in HSE06, which isn't counted.", "HSE06": 1.06, "screened hybrid": 0.99, "r²SCAN+rVV10": 0.81}, {"member": "Ti_Se in PdSe₂", "note": "HSE06's gap is 2.21 eV. At the charge -1 the same atoms were 0.2 eV lower as another defect, in HSE06, which isn't counted.", "HSE06": 0.57, "screened hybrid": 0.56, "r²SCAN+rVV10": 0.54}, {"member": "Ti_Se in GaSe", "note": "HSE06's gap is 2.85 eV. At the charge 0 the same atoms were 0.7 eV lower as another defect, in HSE06, which isn't counted.", "HSE06": 0.8, "screened hybrid": 0.8, "r²SCAN+rVV10": 0.64}, {"member": "Ti_S in GaS", "note": "HSE06's gap is 3.24 eV. At the charge 0 the same atoms were 0.3 eV lower as another defect, in HSE06, which isn't counted.", "HSE06": 1.0, "screened hybrid": 1.02, "r²SCAN+rVV10": 0.86}, {"member": "Ti_S in WSSe", "note": "HSE06's gap is 2.24 eV.", "HSE06": 1.01, "screened hybrid": 1.05, "r²SCAN+rVV10": 1.06}, {"member": "Ti_S in TiS₃", "note": "HSE06's gap is 1.09 eV. The defect overlaps its images, so this value depends on the cell's size. In r²SCAN+rVV10 it moves by +0.24 eV from Γ to the zone's boundary.", "HSE06": 0.58, "screened hybrid": 0.53, "r²SCAN+rVV10": 0.42}, {"member": "Ti_S(inner) in TiS₃", "note": "No such level was found in or near the gap."}]}]}